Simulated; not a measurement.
{"formula": "Li2CaUTe4", "space_group": "P2/m", "property": "Bader charges", "method": {"name": "r²SCAN+rVV10, with Bader's analysis of the density", "program": "our DFT code", "known_error": "In our tests on over 100 crystals, our DFT code's and VASP's mean charges of an element differed by 0.01 e in the median, and by about 0.3 e at most, in perchlorates, where our DFT code's match a calculation with all the electrons."}, "notes": ["Sites are numbered by element in the order of the structure's list, and are given only where an element's atoms differ by 0.05 e or more.", "A Bader charge is not an oxidation state: in a salt it's usually smaller, and in an alloy it also counts how the atoms share the space.", "Our own script averages the atoms' charges, and gives any maximum of the density on a bond between two like atoms of a non-metal or metalloid to those atoms.", "Electrons between the atoms, as in an electride, count as an atom's unless the density has a maximum there.", "The values leave out spin–orbit coupling.", "The remaining notes are on the crystal's structure and ground state.", "A partly filled 5f shell has several states in r²SCAN, and a calculation can end in one that is up to 0.1 eV per atom above the lowest, with another gap and another ranking of the magnetic orders. In our tests, r²SCAN's volumes for metals with moments on uranium ran from 4% too small to 7% too large.", "DFT can miss strong correlation in the 5f bands of uranium, so the real states at the Fermi level may be quite different.", "r²SCAN+rVV10 can give a metal moments that are too large, or that the real one lacks, and can choose the wrong order."], "caution": "The crystal's structure or ground state is in some doubt; see the notes after the results.", "values": {"mean_charges_e": {"Li": 0.9, "Ca": 1.45, "U": 1.77, "Te": -1.26}, "charges_of_unlike_sites_e": {"Te1": -1.29, "Te2": -1.23}, "mean_basin_volumes_Å3": {"Li": 4.3, "Ca": 14.4, "U": 22.8, "Te": 46.7}}, "structure": {"cell": {"a": 7.425, "b": 4.402, "c": 7.559, "beta": 109.7}, "sites": [["Li", "1a", 0, 0, 0], ["Li", "1f", 0, 0.5, 0.5], ["Ca", "1e", 0.5, 0.5, 0], ["U", "1g", 0.5, 0, 0.5], ["Te", "2m", 0.244, 0, 0.7383], ["Te", "2n", 0.2426, 0.5, 0.2544]], "relaxed_in": "r²SCAN+rVV10", "starting_structure": "a calculated one from the Alexandria database"}, "ground_state": {"method": "r²SCAN+rVV10", "program": "our DFT code", "energy_above_hull_meV_per_atom": 44, "magnetic_order": "antiferromagnetic", "kind_of_order_is_decided_in_this_method": false}, "notes_on_the_results": {"notes": ["The remaining notes are on the crystal's structure and ground state.", "The ground state's moments on uranium are the spins alone, without the orbital moments that spin–orbit coupling brings. The real moments on uranium, and their order, may be quite different, and in many such metals they vanish.", "The magnetic order is undecided, since the lowest states are too close to rank with confidence."]}, "run_times": {"this_property": ["Our DFT code, r²SCAN+rVV10 single point with Bader charges (16 atoms, 216 k-points, spin-polarised): 3.5 min on 16 vCPUs (AMD EPYC)."]}}